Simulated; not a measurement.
{"formula": "CaAlB3O7", "space_group": "Cmme", "property": "electronic permittivity and Born charges", "method": {"name": "HSE06 perturbation theory, with the ions held, on the structure from r²SCAN", "program": "dft", "known_error": "In our tests of HSE06 on 19 crystals without moments, the electronic permittivity was typically 2% from the measured one, and at worst 35% too low."}, "notes": ["The indices and the reflectance, at normal incidence, hold well below the gap and above the vibrations, and the polarisability is by Clausius and Mossotti's relation. A single permittivity is a mean over directions, and the single index and the reflectance follow from the mean electronic permittivity. The principal indices are listed lowest first, and the birefringence is their spread.", "Tensors have x along a and y in the plane of a and b, and a Born tensor is that of the atom at its site's listed position, with a row for each direction of the field. An element's sites are numbered in the structure's order.", "The structure's stability wasn't tested in HSE06.", "The remaining notes are on the crystal's structure and ground state.", "The gap in r²SCAN is typically 20 to 30% too narrow, by our tests."], "values": {"electronic_permittivity": 2.93, "refractive_index": 1.71, "principal_refractive_indices": [1.71, 1.71, 1.716], "birefringence": 0.006, "reflectance_below_the_gap": 0.069, "electronic_polarisability_Å3_per_formula_unit": 9.52, "electronic_permittivity_tensor": [[2.92, 0, 0], [0, 2.95, 0], [0, 0, 2.92]], "born_charges_e": [{"site": "Ca", "mean": 2.56, "tensor": [[2.73, 0, -0.11], [0, 2.61, 0], [-0.06, 0, 2.32]]}, {"site": "Al", "mean": 2.98, "tensor": [[2.6, 0, 0], [0, 2.8, 0.08], [0, 0.05, 3.53]]}, {"site": "B1", "mean": 2.4, "tensor": [[2.8, 0, 0], [0, 2.27, 0], [0, 0, 2.12]]}, {"site": "B2", "mean": 2.41, "tensor": [[2.11, 0, 0], [0, 2.7, -0.04], [0, 0, 2.42]]}, {"site": "O1", "mean": -1.85, "tensor": [[-1.32, 0, 0], [0, -2.79, 0], [0, 0, -1.44]]}, {"site": "O2", "mean": -1.8, "tensor": [[-1.41, 0, 0], [0, -1.66, 0.13], [0, 0.13, -2.33]]}, {"site": "O3", "mean": -1.82, "tensor": [[-2.05, 0.41, -0.13], [0.4, -1.74, 0.04], [-0.1, 0.09, -1.68]]}]}, "measured": ["Measured: refractive index 1.717 (johachidolite, at 589 nm, single value)."], "structure": {"cell": {"a": 7.958, "b": 11.718, "c": 4.368}, "sites": [["Ca", "4e", 0.25, 0.25, 0], ["Al", "4c", 0, 0, 0], ["B", "4b", 0.25, 0, 0.5], ["B", "8m", 0, 0.1367, 0.4578], ["O", "4g", 0, 0.25, 0.329], ["O", "8m", 0, 0.1313, 0.7762], ["O", "16o", 0.1465, 0.073, 0.3]], "relaxed_in": "r²SCAN", "starting_structure": "a measured one from the Crystallography Open Database"}, "ground_state": {"method": "r²SCAN", "program": "dft", "energy_above_hull_meV_per_atom": 0, "magnetic_order": "none"}, "run_times": {"this_property": ["HSE06 single point (24 atoms, 12 k-points): 8 s on 16 vCPUs (AMD EPYC).", "HSE06 DFPT permittivity and Born charges with their ground state (24 atoms, 12 k-points): 2.9 min on 16 vCPUs (AMD EPYC).", "Together these used 48 vCPU-minutes."]}}